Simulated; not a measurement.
{"film": "amorphous In–Ga–Zn oxide (In:Ga:Zn = 1:3:2)", "defect": "one H in an oxygen vacancy", "method": "Plane-wave PAW DFT in VASP 6.6.1, with the potentials In_d, Ga_d_GW, Zn, O and H, at 450 eV, in a periodic amorphous cell of about 72 metal atoms, made self-consistent at the one k-point (¼, ¼, ¼). Each run begins with a rough one in PBEsol, which in a charged cell gives a BRMIX warning, as it starts from neutral atoms. Every run is a single point at a structure that r²SCAN relaxed in our DFT code, in a cell that a learned potential had quenched. A defect's structure is a minimum from a search about one site. It needn't be the lowest there, nor its charge the stable one. The cell has one defect for about 100 O, and a uniform background cancels any charge. Its O are matched to the perfect film's by the least movement, which also names any vacant site, and a distance from the defect is from the nearest of that site and its H. r²SCAN and LAK are meta-GGAs, and HSE06 is a screened hybrid. A hyperfine coupling, as ESR or ENDOR sees it, is between the cell's one unpaired electron and a nucleus, with the atoms at rest, scalar relativity and no spin–orbit coupling. It has an isotropic (Fermi contact) part and a dipolar one, and its principal values include both. The core's polarisation is included for O, and left out for the metals. The nuclear g-factors are 5.586 for ¹H, −0.758 for ¹⁷O, 1.231 for ¹¹⁵In, 1.344 for ⁶⁹Ga and 0.350 for ⁶⁷Zn, from PySCF's table. An atom's spin is that within its own sphere, so the atoms' spins add up to less than one, and H's small sphere holds only about 37% of a neutral H atom's. The spread is the share of the atoms over which the spin lies, by the participation ratio of their spins' sizes. The pattern's standard deviation is that in field of all the ESR lines together, resolved splittings included, from the couplings of all the cell's In, Ga and H, taken as those isotopes, over all directions, at a g of 2 and in a much greater field. It isn't one line's width, and where one nucleus gives most of it, ESR may see separate lines. In, Ga and Zn count as bonded to O within 2.65, 2.35 and 2.5 Å, and to H within 2.45, 2.2 and 2.25, and H to O within 1.3.", "film's_making": "The film is modelled by 8 cubic, periodic and stoichiometric cells of 168 atoms, with no surface and no hydrogen of their own. A learned potential cooled each from a melt, at 10 K/ps from 1,900 to 700 K, at no pressure. r²SCAN relaxed the cells to zero pressure, though a cube keeps a shear stress of about 1 GPa, and aged them: it put a vacancy (neutral, and +2) or a proton at each O, or a hydride beside each metal atom, relaxed, undid that and relaxed again, and kept any form that was over 0.04 eV lower with no O–O or metal–metal bond. A wider search can still find lower ones. A sputtered or ALD film isn't made so, and its structure may differ.", "known_errors": "Such a form is almost never the stable one, and many sites have none. Of about 2,100, 99% lay over the mean of the two neighbouring charges in HSE06, and a neutral H atom by 1.7 to 3.2 eV. In eight small radicals in r²SCAN, each element's largest principal values were on average within 3% of those of PySCF with all electrons. In another, whose spin lies in a p orbital of O, r²SCAN's isotropic part there was 50% too large, and HSE06's 4%. At a Zn with spin in its d shell, the core's term that is left out can exceed the isotropic coupling. In six defects' cells in r²SCAN, four k-points moved the largest isotropic coupling by at most 3%, though in three the gap closed, so a larger cell, which wasn't tried, might not hold the electron so. LAK's and HSE06's values are at r²SCAN's structure, and would differ at their own. No second code has repeated a film.", "lab_check": "Against the largest principal values at ten nuclei, of interstitial Zn in ZnSe, H in CaF₂, muonium in MgO and the radicals ZnH, GaO and InO, HSE06's median miss was 5%, with eight within 30%, which passes our bars of 15% and three quarters. r²SCAN's was 5%, and LAK's 6%. But the only Ga and In among them, in GaO and InO, were 46 and 68% too small in HSE06, 30 and 44% in r²SCAN, and 10 and 12% in LAK. We found no measured coupling of a vacancy, or in a film.", "series": "Hyperfine couplings: single H atoms in oxygen vacancies in amorphous In–Ga–Zn oxide (In:Ga:Zn = 1:3:2)", "cell": {"name": "cell 6, site 142", "atoms_with_no_defect": "In12 Ga36 Zn24 O96", "side_Å": 12.77, "film's_density_g/cm³": 5.48}, "charge": "0", "hydrogen_is": "H on metal", "metals_about_the_vacant_site_in_the_perfect_film": "Ga2Zn", "atoms_within_4_Å_of_the_defect_or_described_below,_by_their_numbers_in_this_cell,_xyz_in_Å": "the vacant site: 1.02 -0.42 0.47; H 167: 0.00 0.00 0.00; Zn 49: -0.76 -0.58 1.36; Ga 32: 1.13 -0.23 -1.23; Ga 30: 2.42 -1.12 1.38; O 137: 0.78 1.42 -2.00; O 105: 0.51 -1.63 -2.21; Zn 64: 0.24 2.82 -0.81; O 121: -0.60 -2.41 1.96; O 153: -0.29 0.82 2.85; O 111: 2.86 -0.36 -1.94; O 141: -2.59 -0.09 1.67; O 152: 4.12 -0.59 0.86; O 104: 2.36 -0.91 3.26; O 87: 2.63 -3.02 1.59; O 119: -2.05 -2.42 -0.75; O 166: -1.85 2.82 -0.36; O 144: 2.62 1.87 2.50; Ga 26: 0.87 2.32 2.58; Ga 13: -0.63 -2.95 -1.76; O 124: 0.55 3.31 1.09; O 90: -3.50 0.08 -1.27; O 123: 3.36 2.06 -1.07; Zn 56: 0.70 -0.46 4.21; Ga 19: 4.49 0.93 -0.15; Zn 54: 1.55 -4.24 0.51; Ga 28: -1.98 -3.21 0.95; Ga 40: -3.39 1.84 -0.82; O 81: -0.10 -4.13 -0.44; Ga 12: -2.22 0.99 3.15; In 10: 5.57 -1.25 2.28", "about_this_form": ["A wider search in r²SCAN has since found a lower form at this site and charge."], "electrons": "one more than O²⁻, OH⁻, H⁻ and H₂ need", "spin's_spread": {"r²SCAN": 0.026, "LAK": 0.027, "HSE06": 0.025}, "atom_with_the_most_spin_in_its_sphere": {"r²SCAN": "Ga 30", "LAK": "Ga 30", "HSE06": "Ga 30"}, "nuclei,_which_are_any_H_and_the_atoms_with_the_most_spin_or_contact_density": [{"nucleus": "¹H of atom 167", "neighbours_(and_how_many_O_each_metal_has)": "Zn at 1.66 Å (3 O), Ga at 1.69 Å (3 O); nearest O at 2.58 and 2.79 Å", "spin_in_s,_p_and_d": {"r²SCAN": "0.051 0.000 0.000", "LAK": "0.051 0.000 0.000", "HSE06": "0.048 0.000 0.000"}, "isotropic_coupling_MHz": {"r²SCAN": 205, "LAK": 204, "HSE06": 190}, "principal_values_MHz": {"r²SCAN": [202, 204, 210], "LAK": [201, 203, 208], "HSE06": [186, 188, 195]}}, {"nucleus": "⁶⁹Ga of atom 30", "neighbours": "O at 1.85, 1.89 and 1.92 Å; nearest metal Ga at 2.85 Å", "from_the_defect_Å": 1.82, "in_the_perfect_film": "O at 1.83, 1.84, 1.86 and 1.90 Å; nearest metal Ga at 2.82 Å", "moved_from_there_Å": 0.12, "spin_in_s,_p_and_d": {"r²SCAN": "0.150 0.134 0.000", "LAK": "0.154 0.132 -0.002", "HSE06": "0.153 0.135 0.003"}, "isotropic_coupling_MHz": {"r²SCAN": 2904, "LAK": 3033, "HSE06": 2934}, "principal_values_MHz": {"r²SCAN": [2822, 2823, 3067], "LAK": [2946, 2947, 3205], "HSE06": [2849, 2850, 3101]}}, {"nucleus": "¹⁷O of atom 152", "neighbours_(and_how_many_O_each_metal_has)": "Ga at 1.85 Å (3 O), Ga at 1.87 Å (4 O), In at 2.13 Å (5 O)", "from_the_defect_Å": 3.13, "in_the_perfect_film": "Ga at 1.84 Å (4 O), Ga at 1.87 Å (4 O), In at 2.15 Å (5 O)", "moved_from_there_Å": 0.07, "spin_in_s,_p_and_d": {"r²SCAN": "0.006 0.055 0.000", "LAK": "0.006 0.058 0.000", "HSE06": "0.007 0.053 0.000"}, "isotropic_coupling_MHz": {"r²SCAN": -56.2, "LAK": -57.3, "HSE06": -55.9}, "principal_values_MHz": {"r²SCAN": [-44.6, -45.2, -78.7], "LAK": [-46.1, -46.4, -79.3], "HSE06": [-44.4, -45.1, -78.2]}}, {"nucleus": "¹⁷O of atom 87", "neighbours_(and_how_many_O_each_metal_has)": "Ga at 1.89 Å (5 O), Ga at 1.92 Å (3 O), Zn at 1.96 Å (4 O), Zn at 2.25 Å (5 O)", "from_the_defect_Å": 3.26, "in_the_perfect_film": "Ga at 1.89 Å (5 O), Ga at 1.90 Å (4 O), Zn at 1.95 Å (4 O), Zn at 2.32 Å (5 O)", "moved_from_there_Å": 0.08, "spin_in_s,_p_and_d": {"r²SCAN": "0.004 0.044 0.000", "LAK": "0.004 0.048 0.000", "HSE06": "0.005 0.043 0.000"}, "isotropic_coupling_MHz": {"r²SCAN": -38.8, "LAK": -40.4, "HSE06": -38.1}, "principal_values_MHz": {"r²SCAN": [-29.6, -29.7, -57.3], "LAK": [-31.1, -31.2, -58.9], "HSE06": [-29.0, -29.2, -56.2]}}, {"nucleus": "⁶⁷Zn of atom 49", "neighbours": "O at 1.92, 1.94 and 2.09 Å; H at 1.66 Å; nearest metal Ga at 2.80 Å", "from_the_defect_Å": 1.66, "in_the_perfect_film": "O at 1.92, 1.95, 1.96 and 2.12 Å; nearest metal Ga at 2.81 Å", "moved_from_there_Å": 0.11, "spin_in_s,_p_and_d": {"r²SCAN": "0.003 0.008 0.016", "LAK": "0.003 0.008 0.016", "HSE06": "0.003 0.008 0.013"}, "isotropic_coupling_MHz": {"r²SCAN": 13.5, "LAK": 11.8, "HSE06": 13.9}, "principal_values_MHz": {"r²SCAN": [8.5, 13.3, 18.8], "LAK": [6.9, 11.5, 17.0], "HSE06": [9.5, 13.4, 18.7]}}, {"nucleus": "⁶⁹Ga of atom 32", "neighbours": "O at 1.81, 1.86 and 1.87 Å; H at 1.69 Å; nearest metal Ga at 2.84 Å", "from_the_defect_Å": 1.69, "in_the_perfect_film": "O at 1.80, 1.82, 1.84 and 1.86 Å; nearest metal Ga at 2.81 Å", "moved_from_there_Å": 0.15, "spin_in_s,_p_and_d": {"r²SCAN": "-0.005 0.005 0.017", "LAK": "-0.006 0.002 0.017", "HSE06": "-0.004 0.007 0.017"}, "isotropic_coupling_MHz": {"r²SCAN": -90, "LAK": -118, "HSE06": -87}, "principal_values_MHz": {"r²SCAN": [-69, -98, -104], "LAK": [-96, -127, -131], "HSE06": [-65, -95, -100]}}, {"nucleus": "¹¹⁵In of atom 10", "neighbours": "O at 2.05, 2.07, 2.10, 2.13 and 2.32 Å; nearest metal In at 3.20 Å", "from_the_defect_Å": 4.96, "in_the_perfect_film": "O at 2.05, 2.07, 2.10, 2.15 and 2.34 Å; nearest metal In at 3.22 Å", "moved_from_there_Å": 0.04, "spin_in_s,_p_and_d": {"r²SCAN": "0.003 0.003 0.001", "LAK": "0.002 0.003 0.001", "HSE06": "0.003 0.003 0.001"}, "isotropic_coupling_MHz": {"r²SCAN": 81.9, "LAK": 68.3, "HSE06": 70.4}, "principal_values_MHz": {"r²SCAN": [78.1, 78.2, 89.4], "LAK": [64.3, 64.4, 76.1], "HSE06": [66.6, 66.8, 77.9]}}], "ESR_pattern's_standard_deviation_mT": {"whole": {"r²SCAN": 116.5, "LAK": 121.6, "HSE06": 117.6}, "without_the_nucleus_that_adds_most": {"r²SCAN": 10.0, "LAK": 9.3, "HSE06": 8.8}}, "run_times": ["r²SCAN single point with spin, and hyperfine couplings, in VASP (168 atoms): 3,062 s on 16 vCPUs (Intel Xeon).", "LAK single point with spin, and hyperfine couplings, in VASP (168 atoms): 1,773 s on 16 vCPUs (AMD EPYC).", "HSE06 single point with spin, and hyperfine couplings, in VASP (168 atoms): 2,941 s on 32 vCPUs (AMD EPYC)."]}